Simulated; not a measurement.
{"title": "A matched pair for the selective deposition of Ru: Ru(tmm)(CO)₃, with SiH₃(nBu) as the inhibitor, on TiN(100) and on SiO₂", "precursor": "Ru(tmm)(CO)₃ [tricarbonyl(trimethylenemethane)ruthenium]", "inhibitor": "SiH₃(nBu) [butylsilane]", "series": ["Selective deposition: Ru(tmm)(CO)₃ [tricarbonyl(trimethylenemethane)ruthenium], after each inhibitor, on two surfaces. The first is bare TiN(100), and the second is amorphous SiO₂ with 4.1 OH per nm²"], "method": "Plane-wave PAW DFT, on periodic slabs. Learned potentials quenched any glass and proposed the poses and paths, and r²SCAN+rVV10 refined the lowest, so it gives the structures, bond lengths and charges. The other functionals' energies are single points on those structures, with hybrids only where the slab has a gap. A lower pose or path may exist, and only a few sorts of first reaction were searched. On a layer those were up to three sorts at what is left of the surface, and one attack on the inhibitor.", "known_errors": "Such calculations failed our test of whether they predict a measured selectivity. A kinetic rule, which we fixed beforehand, turned their energies into a call of growth on one surface, on the other, or with no selectivity. It was right for 22 of 50 published cases (44%), where always saying “no selectivity” is right for 25. Of the 25 selective cases it got 6 and had 3 backwards, and it called 9 of the other 25 selective. Where all the functionals agreed it was right for 19 of 38. On 24 further cases it got 11, as does that same guess. This tests the slabs, the energies and that rule together, and says nothing of any one energy's accuracy. The simpler comparisons of rates that are given here weren't tested themselves, and neither they nor the methods' agreement should be read as a forecast of whether or where a film grows. Each surface is one small, ideal patch, which is taken to stay as it is. A rate is that of the most reactive site that was found, however scarce, so a face with few such sites can seem as reactive as one with many. Steps, grain boundaries, dirt, later reactions, the precursor's decomposition in the gas and the growth of nuclei are left out, so a ratio of first steps' rates isn't a film's selectivity. This method's transition states missed our check against measurements: r²SCAN+rVV10 put 18 of 19, mostly of small molecules on silicon and metals, lower against the gas than experiments do, and was off by 0.38 eV on average (76% of their mean size, or 3.7 decades in a rate at 250 °C), and rev-vdW-DF2 by 0.30 eV (59%). A second check judged r²SCAN+rVV10's mean errors by pass marks that we fixed beforehand. Its measurements are mostly of small molecules, and its desorptions mostly of weakly bound ones, near 200 K. The 55 free-energy barriers to desorption from metals were 22% off, mostly too high, which passes, but is no better than guessing one value for all (rev-vdW-DF2 was 30% off, mostly too low, and misses). Without Au and Ag r²SCAN+rVV10's error is 32%, which would miss. The 31 on bare oxides and graphite were 18% off, which passes (rev-vdW-DF2 was 29% off, and misses). The 20 prefactors of desorption were 1.5 decades off, mostly too high, which only just passes, but is no better than guessing one value for all. The 16 free-energy barriers to a first reaction on metals were 26% off, mostly too low, which misses (rev-vdW-DF2 was 26% off, mostly too low, and misses). The 14 free-energy barriers to a layer's decomposition on metals were 51% off, mostly too high, which misses, and is no better than guessing one value for all (rev-vdW-DF2 was 50% off, and misses). The worst was four times too high, in a perfect layer that left its fragments no free site, and 3 more layers gave no value. The 10 chances that a precursor reacts at a collision were 4.2 decades off, too high in 8, which misses, and is no better than guessing one value for all (rev-vdW-DF2 was 4.0 decades off, too high in 8, and misses). About half of those references are our estimates from the dose that saturates a face, whereas the calculation is for its best site. The 12 chances that H₂ or CH₄ reacts at a collision with a metal were 1.6 decades off, too high in 12, which passes (rev-vdW-DF2 was 1.0 decades off, too high in 10, and passes). The 43 full layers' densities were 27% off, which misses. On metals the outcome was right for 42 of 43 molecules that react on heating, and 18 of 27 that leave whole, which misses. Another 5 of its slowest cases hadn't ended. No rate was checked for a precursor of Mo, Ru or Hf, on a native oxide, or for any precursor on a layer. The SiO₂ slab isn't in its lowest form. The values here count from the slab as it was prepared, unless they say otherwise.", "definitions": "Energies are electronic ones, in eV, with no zero-point term. A binding energy, a top and a reaction energy count from the surface and the molecule apart, and are negative where they lie lower. A reaction's top is its highest saddle, or what stands in for one, and its products may lie higher still. Its barrier is that top above the whole molecule's bound state, as it's given. No barrier was searched between that state and the gas or a path's start, so the desorption barrier is taken as the binding's size. A reaction's values are those of the site where its path was followed, and its product may lie lower at another. A table of the fastest reaction's rates takes each method's own fastest at each temperature. But on a layer each reaction's way in from the gas was followed too, and gives the top where it's the harder step. A star marks what is bound to the surface, and ·H a molecule or ligand that has taken up a hydrogen.", "rates": {"about": "Rates are by transition-state theory, from each named method's energies on r²SCAN+rVV10's structures, with a value for each temperature. The spread is the range of the methods' logarithms. rev-vdW-DF2 and optB88-vdW are close kin, so their agreement shows little. Gases are ideal, with their translation, rigid rotation, symmetry number and spin. Calculated vibrations are r²SCAN+rVV10's harmonic ones, of the whole molecule and of the surface's light atoms that it engages. A small imaginary one counts as real, and any under 50 cm⁻¹ is raised to that. Estimated vibrations come from a rule of ours, which turns a gas's rigid motions into soft vibrations and is fitted to calculated ones, so their prefactors are only typical ones. On 919 calculated states, most of them outside that fit, it misses the free energy's thermal part by 12% on average (about 13-fold in a rate at 280 °C), and by far more with bulky ligands, so it's shifted to match a like calculated state where there is one. For a bulky precursor that is bonded or reacting on an insulator's layer, that shift instead comes from fits of ours to how tightly its structure is held, made on about 4,000 calculated states. With each face left out in turn, they miss those states' thermal part by 5% on average (about threefold in a rate at 250 °C). They're less sure in the most crowded states, and at a top that is no saddle. On a conductor's layer the same fits are used, and are less sure, since they were made on insulators. They're corrected there by half of their mean miss on the clean face, for that precursor or else for others. Every site is taken to cover 0.2 nm², to match the calculated one, to ignore its neighbours and to trap each molecule that strikes it while it's empty. Desorption follows from that by detailed balance. “At once” marks a constant over kT/h, about 10¹³ s⁻¹, where this theory fails and no spread is given. A reaction's rate is how fast an unreacted site is converted for good, if that were its only reaction. A product can fall back until its by-product leaves, or until a further step uses it up, which is assumed to take a second. Only the time that a site spends unreacted is counted, so a rate can exceed that step's. An H atom that splits off an arriving molecule on a metal is assumed not to return. The rate includes the wait for a molecule, so it can't exceed the collisions, and methods that all reach that limit may still differ on the barrier. Tunnelling, other conformers and a weakly bound molecule's free gliding are left out, so the spread isn't the whole error. These are single steps on an ideal face, and not rates of growth.", "celsius": [150, 250, 350], "pressures_Pa": {"precursor": 10, "inhibitor": 100}}, "surfaces": {"TiN(100)": {"is": "bare TiN(100)", "work_function_eV": {"r²SCAN+rVV10": 2.79}}, "SiO₂": {"is": "amorphous SiO₂ with 4.1 OH per nm²", "note": "This is one patch of 1.5 nm² of one glass, whose sites differ from each other and from other patches'. It has strained small rings, and hollows about 5 Å deep.", "its_form_here": "These are the values of another form of the surface, 0.02 eV below the prepared one in r²SCAN+rVV10, to which it relaxed once a molecule was taken off.", "slab's_band_edges_from_the_vacuum_eV": {"r²SCAN+rVV10": {"highest_filled": -7.92, "lowest_empty": -1.73}, "HSE06-D3(BJ)": {"highest_filled": -8.86, "lowest_empty": -1.55}}}}, "precursor_on_the_clean_surfaces": {"TiN(100)": {"cell": "1.16 nm², 104 atoms before the gas, 3×3 k-points and 540 eV", "whole_molecule": {"held_by": "2 bonds between its C and the face's Ti and 3 bonds between its O and the face's Ti", "shortest_distances_Å": {"its C to the face's Ti": 2.13, "its O to the face's Ti": 2.13}, "its_most_stretched_bond": "C–O, by 8%", "bader_charge_of_the_bound_molecule_e": -1.15, "binding_energy_eV": {"r²SCAN+rVV10": -1.53, "rev-vdW-DF2": -1.04, "optB88-vdW": -1.26, "spread": "0.49 eV (32%)"}, "vibrations": "calculated", "desorption": {"log10_prefactor_per_second_at_250_C": 19.3, "log10_rate_constant_per_second": {"r²SCAN+rVV10": [1.7, 5.1, 7.4], "rev-vdW-DF2": [7.6, 9.9, 11.4], "optB88-vdW": [5.0, 7.8, 9.6], "spread": [5.9, 4.8, 4.0]}}}, "fastest_reaction_by_r²SCAN+rVV10_at_250_C": {"equation": "Ru(tmm)(CO)₃ → Ru(tmm)(CO)₂* + CO*", "doubts": ["Some of these results are doubtful; see the notes after them."], "sort": "scission of its Ru–CO bond", "lengths_at_its_top_Å": {"Ru–C, parting": 2.74}, "bader_charge_of_the_gas's_atoms_at_its_end_e": -1.15, "reaction_energy_eV": {"r²SCAN+rVV10": -1.75, "rev-vdW-DF2": -1.32, "optB88-vdW": -1.57, "spread": "0.43 eV (25%)"}, "vibrations": "calculated", "log10_prefactor_per_second_at_250_C": 13.1, "notes_on_the_results": {"doubts": ["By r²SCAN+rVV10 at 250 °C its product mostly falls back, so its rate rests on the assumed further step, and would be higher if that is quicker, as when its parts move apart on the metal or one of them desorbs.", "Its reaction energy is that of a lower form of the product, to which no way was calculated."]}}, "other_reactions": [{"equation": "Ru(tmm)(CO)₃ → RuC₇H₆O₃*, with new covalent bonds", "r²SCAN+rVV10": {"reaction_energy_eV": -1.32}, "notes_on_the_results": {"doubts": ["At 250 °C its product mostly falls back."]}}, {"equation": "Ru(tmm)(CO)₃ → C₇H₅O₃Ru* + H*, by C–H scission, with the H going to the face's N", "r²SCAN+rVV10": {"reaction_energy_eV": 0.11}, "notes_on_the_results": {"doubts": ["At 250 °C its product mostly falls back."]}}]}, "SiO₂": {"cell": "1.45 nm², 101 atoms before the gas, 1×1 k-points and 540 eV", "whole_molecule": {"held_by": "1 hydrogen bond between its O and the face's H", "shortest_distances_Å": {"its O to the face's H": 2.04}, "bader_charge_of_the_bound_molecule_e": 0.04, "binding_energy_eV": {"r²SCAN+rVV10": -0.86, "rev-vdW-DF2": -0.73, "optB88-vdW": -1.06, "HSE06-D3(BJ)": -0.93, "ωB97M-V": -0.89, "spread": "0.33 eV (38%)"}, "vibrations": "calculated", "desorption": {"log10_prefactor_per_second_at_250_C": 17.6, "log10_rate_constant_per_second": {"r²SCAN+rVV10": [8.8, 10.5, 11.6], "rev-vdW-DF2": [10.3, 11.7, 12.7], "optB88-vdW": [6.3, 8.5, 9.9], "HSE06-D3(BJ)": [7.9, 9.8, 11.0], "ωB97M-V": [8.4, 10.2, 11.4], "spread": [4.0, 3.2, 2.8]}}}, "fastest_reaction_by_r²SCAN+rVV10_at_250_C": {"equation": "O–H* + Ru(tmm)(CO)₃ → O–Ru(CO)₃(tmm·H)*", "doubts": ["Some of these results are doubtful; see the notes after them."], "sort": "addition of the face's O–H to its tmm ligand and its Ru", "lengths_at_its_top_Å": {"O–H, parting": 1.51, "H–C, forming": 1.3, "Ru–O, forming": 3.41}, "bader_charge_of_the_gas's_atoms_at_its_end_e": 0.73, "reaction_energy_eV": {"r²SCAN+rVV10": -1.23, "rev-vdW-DF2": -1.05, "optB88-vdW": -1.39, "HSE06-D3(BJ)": -1.19, "ωB97M-V": -1.33, "spread": "0.34 eV (28%)"}, "vibrations": "calculated", "log10_prefactor_per_second_at_250_C": 12.0, "notes_on_the_results": {"doubts": ["By r²SCAN+rVV10 at 250 °C its product mostly falls back, so its rate rests on the assumed further step, and would be higher if that is quicker.", "Its reaction energy is that of a lower form of the product, to which no way was calculated."]}}, "other_reactions": [{"equation": "Ru(tmm)(CO)₃ → Ru(tmm)(CO)₂* + CO", "doubts": ["Some of these results are doubtful; see the notes after them."], "r²SCAN+rVV10": {"reaction_energy_with_the_by_product_in_the_gas_eV": 0.93}, "notes_on_the_results": {"doubts": ["Its saddle is very loose, or another motion's."]}}]}}, "inhibitor_on_the_clean_surfaces": {"TiN(100)": {"cell": "1.16 nm², 104 atoms before the gas, 3×3 k-points and 510 eV", "whole_molecule": {"held_by": "1 bond between its Si and the face's N and 2 bonds between its H and the face's Ti", "shortest_distances_Å": {"its Si to the face's N": 1.76, "its H to the face's Ti": 1.92}, "its_most_stretched_bond": "Si–H, by 12%", "bader_charge_of_the_bound_molecule_e": 0.1, "binding_energy_eV": {"r²SCAN+rVV10": -1.26, "rev-vdW-DF2": -0.92, "optB88-vdW": -1.0, "spread": "0.34 eV (27%)"}, "vibrations": "calculated", "desorption": {"log10_prefactor_per_second_at_250_C": 19.5, "log10_rate_constant_per_second": {"r²SCAN+rVV10": [5.2, 7.9, 9.8], "rev-vdW-DF2": [9.2, 11.2, 12.5], "optB88-vdW": [8.2, 10.4, 11.8], "spread": [4.0, 3.3, 2.7]}}}, "fastest_reaction_by_r²SCAN+rVV10_at_250_C": {"equation": "SiH₃(nBu) → SiH₂(nBu)* + H*", "doubts": ["Some of these results are doubtful; see the notes after them."], "sort": "scission of its Si–H bond", "lengths_at_its_top_Å": {"Si–H, parting": 3.08}, "bader_charge_of_the_gas's_atoms_at_its_end_e": -1.0, "reaction_energy_eV": {"r²SCAN+rVV10": -0.65, "rev-vdW-DF2": -0.31, "optB88-vdW": -0.51, "spread": "0.34 eV (52%)"}, "vibrations": "calculated", "log10_prefactor_per_second_at_250_C": 14.5, "notes_on_the_results": {"doubts": ["By r²SCAN+rVV10 at 250 °C its H could return within a second, so its rate holds only if that H is carried off."]}}, "other_reactions": [{"equation": "SiH₃(nBu) → C₄H₁₁Si* + H*, by C–H scission, with the H going to the face's N", "doubts": ["Some of these results are doubtful; see the notes after them."], "r²SCAN+rVV10": {"reaction_energy_eV": -0.25}, "notes_on_the_results": {"doubts": ["At 250 °C its product mostly falls back.", "Its reaction energy is that of a lower form of the product, to which no way was calculated."]}}]}, "SiO₂": {"cell": "1.45 nm², 101 atoms before the gas, 1×1 k-points and 540 eV", "whole_molecule": {"held_by": "1 dihydrogen bond between its H and the face's H", "shortest_distances_Å": {"its H to the face's H": 1.78}, "bader_charge_of_the_bound_molecule_e": 0.04, "binding_energy_eV": {"r²SCAN+rVV10": -0.71, "rev-vdW-DF2": -0.67, "optB88-vdW": -0.94, "HSE06-D3(BJ)": -0.83, "ωB97M-V": -0.77, "spread": "0.27 eV (38%)"}, "vibrations": "calculated", "desorption": {"log10_prefactor_per_second_at_250_C": 17.3, "log10_rate_constant_per_second": {"r²SCAN+rVV10": [10.2, 11.6, 12.5], "rev-vdW-DF2": [10.6, 11.9, 12.8], "optB88-vdW": [7.4, 9.3, 10.6], "HSE06-D3(BJ)": [8.7, 10.4, 11.5], "ωB97M-V": [9.5, 11.0, 12.0], "spread": [3.2, 2.6, 2.2]}}}, "fastest_reaction_by_r²SCAN+rVV10_at_250_C": {"equation": "O–H* + SiH₃(nBu) → O–SiH₂(nBu)* + H₂", "sort": "exchange of its H with the face's O–H", "lengths_at_its_top_Å": {"O–H, parting": 1.18, "Si–H, parting": 1.71, "H–H, forming": 1.04, "Si–O, forming": 1.85}, "reaction_energy_with_the_by_product_in_the_gas_eV": {"r²SCAN+rVV10": -1.33, "rev-vdW-DF2": -1.31, "optB88-vdW": -1.63, "HSE06-D3(BJ)": -1.35, "ωB97M-V": -1.4, "spread": "0.32 eV (24%)"}, "desorption_barrier_of_the_by_product_eV": {"r²SCAN+rVV10": 0.03, "rev-vdW-DF2": 0.04, "optB88-vdW": 0.05, "HSE06-D3(BJ)": 0.05, "ωB97M-V": 0.04, "spread": "0.02 eV"}, "vibrations": "calculated", "log10_prefactor_per_second_at_250_C": 11.2}}}, "inhibitor_layers": {"TiN(100)": {"form": "a layer of SiC₄H₁₁ from SiH₃(nBu), held by Si–Ti bonds (SiH₃(nBu) → SiC₄H₁₁* + ½ H₂)", "doubts": ["Some of these results are doubtful; see the notes after them."], "molecules_in_the_cell": 10, "molecules_per_nm2": 5.6, "height_Å": 8.3, "bonds_to_the_face": {"Si–Ti": {"for_each_molecule": 2.0, "mean_Å": 2.83}}, "share_of_the_face_hidden_from_above": 1.0, "widest_opening_from_above_Å": 0.1, "widest_opening_with_one_missing_Å": 0.5, "energy_of_adding_the_first_eV": {"r²SCAN+rVV10": -0.76, "rev-vdW-DF2": -0.56, "optB88-vdW": -0.68, "spread": "0.20 eV (26%)"}, "notes_on_the_results": {"doubts": ["At 200 °C, with the inhibitor at 100 Pa and what it gives off at 0.1 Pa, this layer's free energy is up to 1.8 eV a cell above that of a layer of 4 molecules, by r²SCAN+rVV10 and a lone molecule's thermal terms. So it would fill only with more of the inhibitor, or less of that gas.", "The program warned of the cell with 6 molecules (density in vacuum).", "The program warned of the cell with 7 molecules (density in vacuum).", "The program warned of the cell with 8 molecules (density in vacuum).", "The program warned of the cell with 9 molecules (density in vacuum).", "The program warned of the cell with 10 molecules (density in vacuum).", "The program warned of the cell with 11 molecules (density in vacuum)."]}}, "SiO₂": {"no_layer": "No layer was built, since by r²SCAN+rVV10 the whole molecule leaves within a second even at 100 °C, and no reaction that was found would leave a lasting product within an hour at 1 kPa and up to 400 °C."}}, "precursor_on_a_full_layer": {"TiN(100)": {"cell": "1.78 nm², with 320 atoms in the slab and its layer, 2×2 k-points and a cutoff of 540 eV", "not_searched": ["The clean face's reaction Ru(tmm)(CO)₃ → C₇H₅O₃Ru* + H*, by C–H scission, with the H going to the face's N wasn't searched here.", "The clean face's reaction Ru(tmm)(CO)₃ → RuC₇H₆O₃*, with new covalent bonds wasn't searched here."], "whole_molecule": {"held_by": "no bond or hydrogen bond, going by distances", "shortest_distances_Å": {"its O to an inhibitor's H": 2.54}, "height_of_its_Ru_above_the_undisturbed_layer's_highest_heavy_atom_Å": 3.9, "bader_charge_of_the_bound_molecule_e": -0.02, "binding_energy_eV": {"r²SCAN+rVV10": -0.3, "rev-vdW-DF2": -0.26, "optB88-vdW": -0.42, "spread": "0.16 eV (53%)"}, "vibrations": "estimated", "desorption": {"log10_rate_constant_per_second": {"r²SCAN+rVV10": ["at once", "at once", "at once"], "rev-vdW-DF2": ["at once", "at once", "at once"], "optB88-vdW": ["at once", "at once", "at once"]}}}}}, "precursor_on_a_layer_with_one_molecule_missing": {"TiN(100)": {"cell": "1.78 nm², with 304 atoms in the slab and its layer, 2×2 k-points and a cutoff of 540 eV", "not_searched": ["The clean face's reaction Ru(tmm)(CO)₃ → C₇H₅O₃Ru* + H*, by C–H scission, with the H going to the face's N wasn't searched here.", "The clean face's reaction Ru(tmm)(CO)₃ → RuC₇H₆O₃*, with new covalent bonds wasn't searched here."], "whole_molecule": {"held_by": "no bond or hydrogen bond, going by distances", "shortest_distances_Å": {"its H to an inhibitor's H": 2.23}, "height_of_its_Ru_above_the_undisturbed_layer's_highest_heavy_atom_Å": 1.9, "bader_charge_of_the_bound_molecule_e": -0.02, "binding_energy_eV": {"r²SCAN+rVV10": -0.53, "rev-vdW-DF2": -0.47, "optB88-vdW": -0.72, "spread": "0.25 eV (47%)"}, "vibrations": "estimated", "desorption": {"log10_rate_constant_per_second": {"r²SCAN+rVV10": [12.6, "at once", "at once"], "rev-vdW-DF2": ["at once", "at once", "at once"], "optB88-vdW": [10.4, 11.7, 12.7]}}}, "fastest_reaction_by_r²SCAN+rVV10_at_250_C": {"equation": "Ru(tmm)(CO)₃ → Ru(tmm)(CO)₂* + CO*", "doubts": ["Some of these results are doubtful; see the notes after them."], "sort": "scission of its Ru–CO bond", "lengths_at_its_top_Å": {"Ru–C, parting": 3.07}, "reaction_energy_eV": {"r²SCAN+rVV10": 1.24, "rev-vdW-DF2": 1.32, "optB88-vdW": 1.15, "spread": "0.17 eV (14%)"}, "vibrations": "estimated", "log10_prefactor_per_second_at_250_C": 13.1, "notes_on_the_results": {"doubts": ["By r²SCAN+rVV10 at 250 °C its product mostly falls back, so its rate rests on the assumed further step, and would be higher if that is quicker, as when its parts move apart on the metal or one of them desorbs.", "Its saddle wasn't followed down to the reactants and the products.", "Other bonds changed too, or an inhibitor was pushed up, and the energies include that."]}}}}, "comparison": {"about": "These are calculated steps on ideal slabs, and no forecast of whether or where a film grows, even where the methods agree. A rule that we built on such steps called 22 of 50 published cases of selective deposition rightly (44%), where always saying “no selectivity” gets 25. What follows comes from the same states as the rates above. The precursor's uptake is how often an empty site gains it for at least a second. Where the bound molecule stays that long, every collision is assumed to count, less any that a calculated saddle before that state turns back. Otherwise it's the collisions times the chance of its likeliest reaction that leaves its central atom there. It has a range where a product can fall back or carry that atom off, or where the whole molecule, if it ignored its neighbours, would fill most sites but leaves within a second, as the further step that uses that state up takes a second or no time. Where r²SCAN+rVV10 has a by-product leave within that second, its calculated exit is the further step, and gives no range. By our own criterion the inhibitor stays where a lone molecule takes the layer's form within 100 s at 100 Pa, and then can't return to the gas within a second. A form that loses an H to a metal, or an acidic one to a bare metallic nitride's N or a metal's adsorbed O (whose hop to the metal is assumed), stays instead unless it's over 0.2 eV uphill in free energy, with that H adsorbed or gone as H₂ at 0.1 Pa, and always where we lack the H's energy. The layer is then taken to be complete, unless heat removes one of its molecules, or takes one over the top of a scission on a metal (other than a β hydrogen's), within a second, which may only thin it, and the precursor then has no rate. Nor has it where a form that wouldn't last crosses such a top, or loses one of two fragments other than H, sooner than it returns to the gas. Otherwise, where no form stays the surface is taken to be clean, though a few molecules may still break there, and where only another form does, whose layer wasn't calculated, the precursor has no rate. A layer is full by our own cut-off on what a further molecule gains, and a missing molecule's site is as it was before the inhibitor came. Further bonds, cross-links and reactions of a molecule's leftover ligands are left out, and only a few sorts of loss were searched. A form that has given off a by-product is assumed not to return, though on a hydroxylated oxide it might, by taking a neighbouring OH's proton.", "the_inhibitor's_fate": {"TiN(100)": {"note": "These leave out its decomposition, which has no calculated rate.", "r²SCAN+rVV10": ["stays but may not fill its layer", "stays but may not fill its layer", "stays but may not fill its layer"], "rev-vdW-DF2": ["stays but may not fill its layer", "stays but may not fill its layer", "stays only if its by-product can't return"], "optB88-vdW": ["stays but may not fill its layer", "stays but may not fill its layer", "stays but may not fill its layer"]}, "SiO₂": {"r²SCAN+rVV10": ["reacts too slowly to stay", "reacts too slowly to stay", "reacts too slowly to stay"], "rev-vdW-DF2": ["reacts too slowly to stay", "reacts too slowly to stay", "reacts too slowly to stay"], "optB88-vdW": ["reacts too slowly to stay", "reacts too slowly to stay", "reacts too slowly to stay"], "HSE06-D3(BJ)": ["reacts too slowly to stay", "reacts too slowly to stay", "reacts too slowly to stay"], "ωB97M-V": ["reacts too slowly to stay", "reacts too slowly to stay", "reacts too slowly to stay"]}}, "log10_of_the_precursor's_uptake_on_TiN(100)_over_that_on_SiO₂": {"without the inhibitor": {"r²SCAN+rVV10": [7.6, "6.8 to 8.0", "3.2 to 9.5"], "rev-vdW-DF2": ["5.3 to 7.1", "2.6 to 7.3", "0.3 to 8.0"], "optB88-vdW": [4.2, "1.8 to 5.7", "-0.4 to 6.8"], "spread": [3.4, 5.0, 3.6]}}, "at_250_C": {"the inhibitor": "By r²SCAN+rVV10, on TiN(100) the inhibitor stays but may not fill its layer, and on SiO₂ it reacts too slowly to stay. On TiN(100) the layer's form lasts only if the H that it loses is carried off. On TiN(100) the full layer's free energy is up to 2.2 eV a cell above that of 4 of its 10 molecules, with its by-product at 0.1 Pa, so it may not fill. On TiN(100) each of its molecules keeps a reactive group on its Si, whose further reactions are left out. On TiN(100) no rate is given for the layer's loss by heat or H₂.", "without the inhibitor": "By r²SCAN+rVV10, on TiN(100) the precursor is taken up by reacting (Ru(tmm)(CO)₃ → Ru(tmm)(CO)₂* + CO*), at about 10^3 s⁻¹, or at about 10^4 s⁻¹ if the product of another path (Ru(tmm)(CO)₃ → RuC₇H₆O₃*, with new covalent bonds), which can fall back, is used up at once. On SiO₂ the precursor is taken up by reacting (O–H* + Ru(tmm)(CO)₃ → O–Ru(CO)₃(tmm·H)*), at about 10^-4 s⁻¹. Its calculated uptake is at least tenfold faster on TiN(100) by all 3 methods."}}, "run_times": {"about": "Measured hours of all the calculations that this pair draws on, most of which other records share. A card is a GPU.", "programs": ["dft", "dft", "PET-MAD-S 1.6.0", "simple-dftd3 1.7"], "r²SCAN+rVV10": {"core_hours": 1223.33}, "rev-vdW-DF2": {"core_hours": 165.42}, "optB88-vdW": {"core_hours": 175.98}, "HSE06-D3(BJ)": {"core_hours": 5.61, "card_hours": 0.05}, "ωB97M-V": {"core_hours": 22.43, "card_hours": 0.13}, "searches, and other runs": {"core_hours": 598.98, "card_hours": 0.21}}}